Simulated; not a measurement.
{"formula": "Ti2S3", "space_group": "C2/m", "property": "surface energy and work function", "of": {"face": "(1 0 -1)", "termination": "Ti2S3, with Ti2S3 at 2.44 Å beneath it as cut"}, "method": {"name": "r²SCAN on a slab", "program": "dft", "known_error": "In our r²SCAN tests on four faces of Fe and Ni, work functions were 0.25 to 1.0 eV too low, and Fe's mean surface energy matched measurement; other magnets' are untested."}, "notes": ["The slab was started in the crystal's magnetic order, and no other was tried at the face.", "The surface stress is rough: in our test on one face of a metal, it went from 0.8 to 1.9 N/m with the mesh and the thickness.", "The cut breaks 11.2 Ti–S (2.43 to 2.47 Å) bonds per nm², for the two new faces together.", "The slab is bare and stoichiometric. A learned potential (PET-OMat) chose its cut and starting positions, from which r²SCAN relaxed it. A reconstruction may have been missed, and no other thickness was tried.", "The remaining notes are on the crystal's structure and ground state.", "The crystal lies 22 meV per atom above another structure of this formula, one built by analogy with a form of Hf₂Se₃, in space group Cc."], "caution": "Some of these results are doubtful; see the notes after them.", "values": {"surface_energy_J_per_m2": 0.47, "work_function_eV": 4.58, "tensile_surface_stress_averaged_over_directions_N_per_m": 1.4, "outer_atoms_move_out_from_slab_middle_A": {"S": {"least": -0.02, "greatest": 0.38}, "Ti": -0.23}}, "structure": {"cell": {"a": 5.955, "b": 10.313, "c": 6.026, "beta": 109.14}, "sites": [["Ti", "2a", 0, 0, 0], ["Ti", "2d", 0, 0.5, 0.5], ["Ti", "4g", 0, 0.3257, 0], ["S", "4i", 0.2526, 0, 0.7553], ["S", "8j", 0.2498, 0.333, 0.7437]], "relaxed_in": "r²SCAN", "starting_structure": "a calculated one from the Materials Project", "slab": {"atoms": 100, "thickness_A": 12.2, "surface_cell": {"a": 10.31, "b": 13.89, "gamma": 90.0}}}, "ground_state": {"method": "r²SCAN", "program": "dft", "energy_above_hull_meV_per_atom": 22, "magnetic_order": "antiferromagnetic", "kind_of_order_is_decided_in_this_method": false}, "notes_on_the_results": {"notes": ["Those differ slightly, which adds to the error of any difference between the runs, and can by itself fail a check.", "The remaining notes are on the crystal's structure and ground state.", "The magnetic order is undecided, since the lowest states are too close to rank with confidence. Only some starts reach its moments, and DFT often gives such a metal moments that the real one lacks, so this one's may not be real."]}, "run_times": {"this_property": ["The learned potential PET-OMat, first guess at the structure, which DFT may not use (20 atoms): 10 s on 4 vCPUs (AMD EPYC).", "The learned potential PET-OMat, screening and relaxations of candidate slabs, 5 runs: from 19 s (at most 96 atoms) to 3.8 min (at most 96 atoms, 12 faces) on 16 vCPUs (AMD EPYC), summing to 13 min.", "r²SCAN relaxation in a fixed cell (100 atoms, 12 k-points, spin-polarised, cell with vacuum, 10 steps): 15 min on 16 vCPUs (AMD EPYC).", "r²SCAN single point, 9 runs (spin-polarised): from 2.0 min (20 atoms, 648 k-points) to 11 min (100 atoms, 24 k-points, cell with vacuum) on 16 vCPUs (AMD EPYC), summing to 36 min.", "r²SCAN relaxation in a fixed cell, 2 runs (spin-polarised, cell with vacuum): 38 min (40 atoms, 28 k-points, 8 steps) and 95 min (100 atoms, 12 k-points, 7 steps) on 16 vCPUs (AMD EPYC).", "Together these used 52 vCPU-hours.", "These runs were for 3 cuts of its faces together."]}}